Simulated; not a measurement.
{"formula": "Cu3ScO6", "space_group": "Cmmm", "property": "lattice thermal conductivity", "of": {"temperature_K": 300}, "method": {"name": "the phonons' Boltzmann equation with three-phonon, four-phonon and isotope scattering but none by spins, and wave-like tunnelling between branches, on forces from r²SCAN", "program": "The DFT code, phono3py 4.13 and FourPhonon 1.3, with our own scripts for the force constants", "known_error": "In our test of r²SCAN near 300 K on 44 crystals that are bonded in three dimensions, it lay typically 13% above single crystals' measured values and 50% above polycrystals', and one in ten was off by a factor of 2. None of those was a metal or a magnet, or held hydrogen."}, "notes": ["The conductivity is a mean over directions, for the perfect lattice as it is at 0 K, whether or not that survives to this temperature.", "The forces are those of the antiferromagnetic state that was calculated, at 0 K. Heat that the spins carry is left out, and so is their scattering of phonons. That scattering would lower the lattice's part, above all where the spins are disordered. In our test at 300 K, MnF₂, MnO and MnTe, and NiO and Fe₂O₃ with a U, came out at 0.7 to 1.4 times their measured conductivities, but Cr₂O₃ at 3.4 times.", "The strongest bonds set the cubic forces' share, which says little of a loosely held atom.", "The carriers' medians are weighted by the heat that each mode carries, and that of the free path needn't be the product of the other two. These medians follow whichever modes still carry the heat, so more scattering can raise them.", "Branches are counted from the lowest at each wavevector.", "The phonons' mesh has 910 wavevectors, and a listed mode's share of the heat is that of all its equivalent wavevectors together. The modes nearest Γ also stand for the longer waves that the mesh misses, so their shares, and those of the lowest frequencies, depend on the mesh.", "Tunnelling between branches is in the conductivity, and is left out of the shares of the heat and of the medians.", "The crystal is taken as perfectly ordered, and any mixing of its elements on one kind of site, as in a solid solution, would usually lower the conductivity, and greatly if their masses differ widely.", "An element's sites are numbered in the order in which the structure lists them.", "The heat capacity and the diffusivity too are the vibrations' alone.", "Wavevectors q are in the reciprocal axes of the conventional cell.", "The remaining notes are on the crystal's structure and ground state.", "r²SCAN can choose the wrong magnetic order, or give one to a crystal that really has none."], "caution": "Some of these results are doubtful; see the notes after them.", "structure": {"cell": {"a": 6.753, "b": 9.57, "c": 3.137}, "sites": [["Cu", "2a", 0, 0, 0], ["Cu", "4f", 0.25, 0.25, 0.5], ["Sc", "2b", 0.5, 0, 0], ["O", "4j", 0, 0.3525, 0.5], ["O", "8p", 0.1984, 0.1263, 0]], "relaxed_in": "r²SCAN", "starting_structure": "a calculated one from the Alexandria database"}, "values": {"conductivity_W_per_m_K": 11, "conductivity_by_axis_W_per_m_K": {"a": 11, "b": 11, "c": 12}, "isotopically_pure_conductivity_W_per_m_K": 11, "conductivity_in_100_nm_grains_W_per_m_K": 5.7, "conductivity_by_axis_within_one_100_nm_grain_W_per_m_K": {"a": 5.1, "b": 5.2, "c": 6.7}, "frequency_below_which_heat_is_carried_in_100_nm_grains_cm-1": {"50%": 101, "90%": 329}, "percent_of_heat_by_the_lowest_three_branches_in_100_nm_grains": 66, "lattice_thermal_diffusivity_mm2_per_s": 3.6, "isochoric_heat_capacity_MJ_per_m3_K": 3.1, "heat_carriers": {"median_free_path_nm": 110, "median_speed_km_per_s": 3.6, "median_lifetime_ps": 24, "percent_of_heat_capacity_that_carries_half_the_heat": 0.3}, "frequency_below_which_heat_is_carried_cm-1": {"50%": 62, "90%": 212}, "percent_of_heat_by_frequency_cm-1": {"0 to 50": 31, "50 to 100": 43, "100 to 150": 10, "150 to 200": 6, "200 to 250": 4, "250 to 300": 2, "300 to 350": 2, "over 350": 4}, "percent_of_heat_by_branch": {"1": 34, "2": 24, "3": 25, "4": 2, "5": 1, "6": 2, "7 to 30": 12}, "modes_that_carry_the_most_heat": [{"branch": 1, "at": "q = (1/7, 0, 0)", "equivalent_wavevectors": 2, "frequency_cm-1": 24, "speed_km_per_s": 3.4, "lifetime_ps": 490, "percent_of_heat": 8.3}, {"branch": 3, "at": "q = (0, 1/5, 0)", "equivalent_wavevectors": 2, "frequency_cm-1": 57, "speed_km_per_s": 8.1, "lifetime_ps": 78, "percent_of_heat": 7.2}, {"branch": 2, "at": "q = (0, 0, 1/13)", "equivalent_wavevectors": 2, "frequency_cm-1": 27, "speed_km_per_s": 3.3, "lifetime_ps": 200, "percent_of_heat": 3.9}, {"branch": 3, "at": "q = (0, 0, 1/13)", "equivalent_wavevectors": 2, "frequency_cm-1": 57, "speed_km_per_s": 6.7, "lifetime_ps": 48, "percent_of_heat": 3.8}, {"branch": 3, "at": "q = (0, 1/5, 1/13)", "equivalent_wavevectors": 4, "frequency_cm-1": 74, "speed_km_per_s": 6.8, "lifetime_ps": 27, "percent_of_heat": 3.4}, {"branch": 1, "at": "q = (1/7, 1/5, 0)", "equivalent_wavevectors": 4, "frequency_cm-1": 31, "speed_km_per_s": 3.1, "lifetime_ps": 130, "percent_of_heat": 3.2}, {"branch": 3, "at": "q = (1/7, 0, 1/13)", "equivalent_wavevectors": 4, "frequency_cm-1": 75, "speed_km_per_s": 6.8, "lifetime_ps": 21, "percent_of_heat": 2.6}, {"branch": 1, "at": "q = (0, 1/5, 0)", "equivalent_wavevectors": 2, "frequency_cm-1": 20, "speed_km_per_s": 2.9, "lifetime_ps": 190, "percent_of_heat": 2.2}], "heat_capacity_weighted_anharmonic_linewidth_percent_of_frequency": 3.9, "cubic_forces_at_classical_thermal_displacements_percent_of_harmonic": 16, "four_phonon_percent_of_heat_carrying_phonons_scattering": 11, "tunnelling_percent_of_conductivity": 4}, "ground_state": {"method": "r²SCAN", "program": "dft", "energy_above_hull_meV_per_atom": 51, "magnetic_order": "antiferromagnetic"}, "notes_on_the_results": {"notes": ["The force constants were fitted to the forces in 64 randomly displaced supercells, without the long-range forces of Born charges, which couldn't be calculated.", "The conductivity would be 14% higher without four-phonon scattering, and unchanged in the relaxation-time approximation.", "Our own correction for the longest sound waves, which phono3py's mesh samples poorly, gives 19% of the conductivity.", "The grains' walls are taken to scatter every phonon. The conductivity in grains includes 0.45 W/(m K) of tunnelling, which was calculated again with the walls' scattering added to the modes' widths. The values by axis within one grain include tunnelling.", "Tunnelling isn't calculated again for the mean values without four-phonon scattering and with one isotope of each element, but is held at 0.45 W/(m K).", "By the fitted force constants, the lowest optical mode at Γ is 125 cm⁻¹, moving the atoms mostly along a, with 75% of its kinetic energy on Sc and 23% on Cu (22% on Cu2); and the lowest mode of the waves that double the cell, at q = (1, 0, 1/2), is 48 cm⁻¹, moving the atoms mostly along a, with 95% of its kinetic energy on Sc. A mode can be low because its atoms are heavy, so these shares needn't show which atom is held most loosely.", "A separate calculation of its harmonic spectrum, by frozen waves, found no imaginary mode at its own wavevectors.", "The remaining notes are on the crystal's structure and ground state.", "Without a U, the gap in r²SCAN of a compound with moments on an open d shell can be several times too narrow."]}, "run_times": {"this_property": ["Drawing of randomly displaced supercells: 2 s on 4 vCPUs (AMD EPYC).", "r²SCAN single point, 68 runs (spin-polarised): from 41 s (60 atoms, 36 k-points) to 4.6 min (100 atoms, 48 k-points) on 16 vCPUs (AMD EPYC), summing to 2.2 h.", "PBEsol+U single point, 5 runs (20 atoms, spin-polarised): from 11 s (3×3×3 k-mesh, light settings) to 32 s (192 k-points) on 4 vCPUs (AMD EPYC), summing to 85 s.", "PBEsol+U single point (20 atoms, 6×6×6 k-mesh, spin-polarised): 11 s on 16 vCPUs (AMD EPYC).", "PBEsol+U search for the lowest filling of the orbitals, 2 runs (20 atoms, 16 k-points, spin-polarised, light settings): 9 to 17 s each on 4 vCPUs (AMD EPYC).", "PBEsol+U relaxation (20 atoms, 5×5×5 k-mesh, spin-polarised, 6 steps): 16 s on 16 vCPUs (AMD EPYC).", "PBEsol+U single point with band energies, 2 runs (20 atoms, 192 k-points, spin-polarised): 20 s (bands at 15 k-points) and 24 s (bands at 104 k-points) on 16 vCPUs (AMD EPYC).", "phono3py and FourPhonon, phonon Boltzmann transport with three-phonon scattering and randomly sampled four-phonon processes, after a fit of force constants to given forces (10 atoms, 910 three-phonon q-points): 3.2 min on 16 vCPUs (AMD EPYC).", "Together these used 36 vCPU-hours."]}}